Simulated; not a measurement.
{"material": "amorphous SiO₂/largely crystalline HfO₂ with an oxide layer of Ac", "family": "dipole layers between amorphous silica and largely crystalline hafnia", "design": {"dopant": "Ac", "codopant": null, "share": 50}, "added_cations_1e14_per_cm2": {"Ac": 7.26}, "method": "Learned potentials made this structure. NEP89 quenched the two films, and PET-MAD relaxed them, and then, with every mass set to 25 u, melted the middle of the stack at 5000 K, held it at 3200 K for 4.5 ps, cooled it to 1400 K in 9 ps and then to 100 K, and relaxed it. r²SCAN at 500 eV (PAW, Γ point, dipole correction) then relaxed it for up to 12 steps, towards 0.12 eV/Å. Atoms tagged 0 stayed where the potentials put them, and those tagged 2 moved as one body. The undoped stacks' and crystalline oxides' values were calculated beforehand in the DFT code, with the same PAW files. A threshold shift is the vacuum step of a blank, which is the same stack with a layer of HfO₂, less this stack's.", "check_against_measurements": "This method missed its check: for six elements, differences between mean shifts were 0.32 V off, where 0.25 was allowed and predicting no change gives 0.44. That supports a large change's direction, and not its size. The other quantities are unchecked. No measured shift was compared for Ac.", "limits": "There is no silicon channel, gate metal or fixed charge, and the layer was put at the interface by hand. The potentials have no explicit long-range electrostatics. PET-MAD's energies favour large dipoles more than r²SCAN's do, so it probably exaggerates differences between layers. The slab's free faces can set its gap. The melt's height is fixed by an assumed volume for each oxide, which the added thickness mostly repeats.", "note": "This is one small glass. Its step scatters from glass to glass by 0.6 to 1.2 V, depending on the layer, so only the mean of many is a prediction. A state's shares are as the DFT code divides it among the atoms, and another division would give other shares.", "zero_of_the_shifts": "The blank only adds HfO₂ to HfO₂, which should shift nothing, yet its vacuum step lies 0.26 ± 0.05 V from that of the stack with no layer, for an unknown cause. So the zero of these shifts is unsure by about that much, and those from the blank were mostly more negative than the measured ones.", "threshold_shift_of_all_cells_V": {"mean": -0.705, "standard_error": 0.076, "cells": 128, "mean_from_the_stack_with_no_layer": -0.44}, "r2SCAN": {"vacuum_step_hafnia_less_silica_eV": -0.643, "slab_gap_eV": 4.053, "highest_filled_state_shares": {"O": 0.96, "Si": 0.03, "Hf": 0.0, "Ac": 0.02}, "lowest_empty_state_shares": {"O": 0.41, "Si": 0.02, "Hf": 0.56, "Ac": 0.01}, "threshold_shift_V": -0.901, "largest_force_left_eV_per_angstrom": 0.1, "dopants": {"Ac": {"effective_coordination_number": 6.71, "oxygen_bond_angstrom": 2.612, "share_of_its_oxygens_on_Si": 0.49, "share_of_its_oxygens_on_Hf": 0.51}}, "Si_O_Si_bridges": 41, "oxygens_on_one_Si": 13, "O_O_bonds": 0}, "structure_from_the_learned_potentials": {"cell_angstrom": [10.5, 10.5, 30.0], "elements": "O Si Si Si O O O Si O O O O O O O Si O O Si Si O O Si O O Si O O Si O Si O Si O Si O O O Si O O O O O Si Si O O O Si O O O O Si O O Si O O O O O Si O Si O Si Si Si O O O O O Hf O Hf O O Hf Hf Hf Hf Hf O O O Hf O O O O Hf O Hf O O O O O O O O O O O O O Hf O Hf Hf O Hf Hf O O O O Hf Hf O O O Hf O O Hf O Hf Hf Hf O O O Hf O O O O Hf O O Ac O O O O O Ac Ac Ac O O Ac O Ac O O Ac Ac O O", "tags": "11101010011010101100010010001110100001111110111101101010100001010011101011112111111121212122222122121222122212212221111121112221112222112212212111111111111111111111", "positions_angstrom": [[5.688, 8.526, 16.834], [6.048, 9.311, 10.432], [1.64, 5.345, 11.129], [6.634, 8.382, 7.554], [5.455, 1.397, 12.895], [3.826, 2.789, 8.869], [7.193, 9.444, 11.622], [9.465, 2.589, 8.322], [0.504, 2.255, 7.858], [3.889, 4.038, 14.948], [2.827, 6.35, 10.564], [0.215, 10.23, 7.815], [5.034, 8.057, 10.671], [9.564, 5.928, 6.134], [3.878, 9.642, 13.115], [0.152, 10.073, 6.18], [8.616, 4.182, 14.039], [7.603, 4.918, 11.533], [8.408, 1.641, 5.885], [4.251, 2.934, 7.329], [5.741, 6.997, 7.556], [3.083, 1.256, 14.476], [5.97, 5.375, 7.477], [7.142, 5.053, 6.413], [5.672, 5.676, 16.09], [5.689, 0.572, 6.147], [8.088, 7.968, 7.011], [10.138, 7.206, 8.445], [10.329, 1.54, 11.062], [1.649, 5.254, 12.729], [6.373, 4.5, 10.528], [8.391, 1.663, 7.52], [2.757, 2.616, 10.091], [6.766, 9.087, 8.996], [2.854, 0.858, 6.193], [1.548, 0.157, 5.52], [4.211, 0.313, 5.477], [1.469, 1.322, 10.027], [10.432, 7.414, 10.043], [9.582, 2.029, 15.774], [6.124, 2.891, 10.78], [0.229, 5.885, 10.558], [1.882, 3.891, 10.396], [4.683, 4.481, 7.03], [8.957, 7.893, 14.253], [4.263, 6.714, 11.241], [6.458, 3.167, 15.651], [9.491, 2.376, 9.94], [3.076, 2.492, 6.268], [5.21, 1.669, 11.303], [8.959, 7.947, 10.572], [6.43, 4.784, 8.912], [7.969, 6.733, 13.582], [9.149, 4.119, 7.925], [5.436, 4.368, 15.131], [2.651, 0.53, 7.803], [5.117, 5.372, 11.01], [9.586, 7.378, 6.911], [9.504, 0.503, 5.486], [8.792, 3.213, 5.486], [6.974, 1.133, 5.296], [3.633, 2.108, 11.325], [6.045, 9.573, 6.641], [4.347, 0.497, 13.838], [5.433, 1.809, 7.183], [8.686, 4.574, 6.431], [0.964, 8.382, 10.802], [8.826, 9.226, 11.524], [7.658, 5.127, 13.178], [1.196, 0.878, 8.437], [9.38, 8.947, 13.036], [10.424, 8.464, 6.014], [3.306, 0.191, 19.076], [6.426, 0.025, 18.948], [10.266, 5.358, 19.085], [8.579, 6.615, 19.417], [10.164, 1.358, 22.889], [3.371, 4.106, 20.498], [5.039, 5.223, 20.416], [8.403, 5.233, 20.971], [7.575, 8.783, 17.282], [9.92, 3.944, 20.534], [10.066, 9.32, 20.54], [6.547, 9.229, 20.621], [6.664, 5.136, 24.277], [9.884, 8.191, 18.924], [4.915, 9.088, 24.642], [4.939, 2.746, 21.088], [4.915, 7.72, 23.171], [7.223, 5.145, 18.754], [3.159, 3.886, 22.691], [6.663, 6.604, 22.883], [10.167, 3.886, 22.694], [10.163, 5.135, 24.28], [3.161, 1.357, 22.886], [8.207, 1.228, 19.287], [4.91, 3.839, 24.642], [1.416, 9.085, 24.643], [8.424, 2.619, 20.953], [10.162, 6.605, 22.887], [7.955, 8.797, 15.184], [1.415, 3.838, 24.654], [1.412, 1.028, 24.704], [8.413, 1.032, 24.703], [6.108, 4.923, 13.693], [8.41, 6.283, 24.701], [6.67, 3.884, 22.694], [4.914, 1.03, 24.696], [2.634, 5.231, 18.884], [4.914, 2.47, 23.17], [6.671, 9.134, 22.688], [4.887, 1.378, 19.568], [1.413, 7.72, 23.168], [1.412, 6.282, 24.701], [8.414, 7.722, 23.169], [10.481, 0.906, 17.242], [5.397, 0.07, 15.033], [3.513, 2.855, 18.956], [9.799, 2.865, 18.574], [1.411, 8.502, 20.95], [10.163, 10.382, 24.274], [3.278, 9.124, 20.398], [8.249, 10.434, 20.779], [9.578, 0.103, 11.07], [3.165, 6.606, 22.887], [6.666, 10.385, 24.273], [10.166, 9.134, 22.687], [8.474, 7.935, 21.067], [6.706, 4.096, 20.489], [3.099, 8.157, 18.581], [1.413, 2.473, 23.178], [8.415, 2.474, 23.176], [3.162, 10.381, 24.273], [8.418, 3.84, 24.652], [8.416, 0.22, 17.348], [6.943, 7.91, 19.064], [3.162, 5.134, 24.278], [6.667, 1.356, 22.883], [1.368, 3.407, 20.594], [4.915, 6.282, 24.704], [8.417, 9.088, 24.644], [1.415, 3.712, 18.185], [3.163, 9.133, 22.686], [4.875, 7.94, 20.916], [1.688, 3.318, 14.39], [8.523, 6.95, 17.188], [10.266, 0.426, 19.291], [10.354, 7.382, 14.836], [4.912, 10.476, 21.008], [3.966, 6.961, 12.791], [8.585, 4.461, 16.633], [0.994, 7.295, 17.208], [1.834, 8.099, 13.181], [1.643, 2.059, 17.068], [0.295, 2.126, 12.422], [4.899, 6.498, 18.302], [5.359, 0.295, 10.459], [5.378, 7.801, 14.533], [0.813, 4.703, 16.57], [6.62, 2.559, 19.091], [3.345, 10.117, 16.73], [7.614, 1.348, 14.675], [0.921, 9.789, 16.674], [2.983, 8.031, 15.461]]}, "structure_after_r2SCAN": {"cell_angstrom": [10.5, 10.5, 30.0], "elements": "O Si Si Si O O O Si O O O O O O O Si O O Si Si O O Si O O Si O O Si O Si O Si O Si O O O Si O O O O O Si Si O O O Si O O O O Si O O Si O O O O O Si O Si O Si Si Si O O O O O Hf O Hf O O Hf Hf Hf Hf Hf O O O Hf O O O O Hf O Hf O O O O O O O O O O O O O Hf O Hf Hf O Hf Hf O O O O Hf Hf O O O Hf O O Hf O Hf Hf Hf O O O Hf O O O O Hf O O Ac O O O O O Ac Ac Ac O O Ac O Ac O O Ac Ac O O", "tags": "11101010011010101100010010001110100001111110111101101010100001010011101011112111111121212122222122121222122212212221111121112221112222112212212111111111111111111111", "positions_angstrom": [[5.678, 8.565, 16.667], [5.998, 9.278, 10.413], [1.602, 5.33, 11.088], [6.634, 8.382, 7.554], [5.507, 1.389, 12.808], [3.826, 2.789, 8.869], [7.157, 9.411, 11.584], [9.465, 2.589, 8.322], [0.504, 2.255, 7.858], [3.916, 3.937, 14.842], [2.776, 6.324, 10.47], [0.215, 10.23, 7.815], [5.012, 7.995, 10.58], [9.564, 5.928, 6.134], [4.037, 9.594, 12.983], [0.152, 10.073, 6.18], [8.637, 4.217, 13.918], [7.591, 4.934, 11.442], [8.408, 1.641, 5.885], [4.251, 2.934, 7.329], [5.741, 6.997, 7.556], [3.087, 1.148, 14.324], [5.97, 5.375, 7.477], [7.142, 5.053, 6.413], [5.648, 5.706, 15.925], [5.689, 0.572, 6.147], [8.088, 7.968, 7.011], [10.138, 7.206, 8.445], [10.289, 1.474, 11.014], [1.613, 5.266, 12.678], [6.336, 4.479, 10.507], [8.391, 1.663, 7.52], [2.749, 2.611, 10.087], [6.766, 9.087, 8.996], [2.854, 0.858, 6.193], [1.548, 0.157, 5.52], [4.211, 0.313, 5.477], [1.453, 1.297, 10.016], [10.388, 7.368, 10.044], [9.723, 2.066, 15.554], [6.124, 2.859, 10.696], [0.18, 5.831, 10.509], [1.842, 3.856, 10.375], [4.683, 4.481, 7.03], [8.95, 7.919, 14.142], [4.208, 6.666, 11.166], [6.51, 3.221, 15.552], [9.482, 2.377, 9.927], [3.076, 2.492, 6.268], [5.206, 1.645, 11.236], [8.898, 7.871, 10.546], [6.43, 4.784, 8.912], [7.957, 6.763, 13.465], [9.149, 4.119, 7.925], [5.436, 4.363, 15.008], [2.651, 0.53, 7.803], [5.04, 5.303, 10.947], [9.586, 7.378, 6.911], [9.504, 0.503, 5.486], [8.792, 3.213, 5.486], [6.974, 1.133, 5.296], [3.626, 2.075, 11.296], [6.045, 9.573, 6.641], [4.416, 0.463, 13.736], [5.433, 1.809, 7.183], [8.686, 4.574, 6.431], [0.905, 8.359, 10.768], [8.789, 9.192, 11.44], [7.657, 5.142, 13.083], [1.196, 0.878, 8.437], [9.389, 8.975, 12.936], [10.424, 8.464, 6.014], [3.223, 0.353, 18.931], [6.354, 0.173, 18.719], [10.201, 5.535, 18.918], [8.516, 6.766, 19.241], [10.097, 1.57, 22.682], [3.305, 4.286, 20.302], [4.979, 5.376, 20.227], [8.341, 5.395, 20.801], [7.546, 8.894, 17.109], [9.862, 4.111, 20.318], [10.0, 9.485, 20.331], [6.488, 9.403, 20.404], [6.597, 5.349, 24.071], [9.799, 8.366, 18.731], [4.848, 9.301, 24.435], [4.862, 2.914, 20.893], [4.848, 7.933, 22.965], [7.164, 5.288, 18.585], [3.093, 4.098, 22.485], [6.597, 6.816, 22.676], [10.1, 4.098, 22.488], [10.096, 5.347, 24.074], [3.095, 1.569, 22.68], [8.161, 1.395, 19.061], [4.844, 4.051, 24.436], [1.35, 9.297, 24.437], [8.362, 2.788, 20.755], [10.096, 6.817, 22.68], [7.953, 8.861, 15.037], [1.349, 4.051, 24.448], [1.346, 1.24, 24.497], [8.347, 1.244, 24.496], [6.101, 4.924, 13.557], [8.343, 6.495, 24.494], [6.604, 4.096, 22.488], [4.848, 1.242, 24.489], [2.544, 5.362, 18.713], [4.847, 2.683, 22.964], [6.604, 9.346, 22.482], [4.819, 1.533, 19.381], [1.346, 7.932, 22.962], [1.346, 6.494, 24.495], [8.348, 7.934, 22.963], [10.49, 0.931, 17.043], [5.447, 0.099, 14.954], [3.442, 3.01, 18.772], [9.75, 3.011, 18.399], [1.342, 8.656, 20.775], [10.097, 10.594, 24.068], [3.217, 9.282, 20.208], [8.183, 10.606, 20.55], [9.513, 0.056, 10.9], [3.099, 6.818, 22.68], [6.599, 10.597, 24.067], [10.099, 9.346, 22.481], [8.418, 8.116, 20.884], [6.648, 4.254, 20.283], [3.061, 8.294, 18.456], [1.346, 2.685, 22.971], [8.349, 2.687, 22.969], [3.096, 10.594, 24.067], [8.352, 4.052, 24.446], [8.386, 0.359, 17.145], [6.888, 8.053, 18.899], [3.096, 5.346, 24.072], [6.6, 1.568, 22.677], [1.305, 3.53, 20.446], [4.849, 6.494, 24.498], [8.35, 9.3, 24.438], [1.412, 3.726, 18.027], [3.096, 9.346, 22.48], [4.827, 8.123, 20.756], [1.64, 3.242, 14.326], [8.485, 7.059, 17.038], [10.232, 0.58, 19.112], [10.326, 7.38, 14.735], [4.88, 10.662, 20.823], [3.93, 6.923, 12.708], [8.587, 4.578, 16.467], [0.99, 7.299, 17.109], [1.832, 8.11, 13.164], [1.66, 2.071, 16.933], [0.253, 1.988, 12.395], [4.866, 6.617, 18.085], [5.32, 0.268, 10.385], [5.428, 7.814, 14.363], [0.817, 4.71, 16.427], [6.561, 2.701, 18.913], [3.346, 10.158, 16.568], [7.671, 1.371, 14.59], [0.878, 9.82, 16.465], [2.963, 7.994, 15.398]]}, "run_times": ["melt and quench of 2 cells with the learned potential PET-MAD, 64 runs (164 atoms): 2,915 to 5,634 s each on 4 vCPUs (AMD EPYC, Intel Xeon).", "r²SCAN relaxation, 128 runs (164 atoms): 361 to 2,056 s each on 16 vCPUs (AMD EPYC, Intel Xeon).", "HSE06 single point, 4 runs (164 atoms): 862 to 1,192 s each on 16 vCPUs (AMD EPYC)."]}